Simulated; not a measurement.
{"formula": "NaMnO4", "space_group": "P2_1/c", "property": "band gap under pressure", "method": {"name": "r²SCAN, from cells of slightly less and more volume with the shape and atoms relaxed, at 0 K", "program": "dft", "known_error": "In our tests of r²SCAN on nine mostly stiff crystals without moments, the gap's dE/d ln V was on average 1.0 eV from the measured one and its dE/dP 7 meV per GPa, though a soft crystal's error per GPa can be many times that."}, "notes": ["The remaining notes are on the crystal's structure and ground state.", "The gap in r²SCAN is typically 20 to 30% too narrow, by our tests."], "structure": {"cell": {"a": 5.683, "b": 8.348, "c": 8.902, "beta": 127.5}, "sites": [["Na", "4e", 0.0961, 0.0357, 0.3437], ["Mn", "4e", 0.4035, 0.6874, 0.6588], ["O", "4e", 0.2107, 0.6517, 0.0914], ["O", "4e", 0.2411, 0.5613, 0.4909], ["O", "4e", 0.2764, 0.2246, 0.7843], ["O", "4e", 0.4373, 0.6159, 0.8379]], "relaxed_in": "r²SCAN", "starting_structure": "a calculated one from the Materials Cloud three-dimensional crystals database, as copied in the data set Massive Atomic Diversity"}, "values": {"gap_slope_with_pressure_meV_per_GPa": -50.8, "gap_slope_with_log_volume_eV": 1.11, "least_direct_gap_slope_with_log_volume_eV": 1.11, "hydrostatic_bulk_modulus_GPa": 21.8}, "ground_state": {"method": "r²SCAN", "program": "dft", "energy_above_hull_meV_per_atom": 62, "band_gap_eV": 2.15, "magnetic_order": "none"}, "notes_on_the_results": {"notes": ["With 2% less and more volume (steps of 0.02 in ln V), and the shape and atoms relaxed, the pressure changes by +0.47 and −0.40 GPa, which is a bulk modulus of 21.8 GPa. Each 1% of volume changes a by 0.45%, b by 0.42% and c by 0.10%, and the angles too.", "The r²SCAN gap changes by −22 meV when squeezed and by +22 meV when stretched, so dE/d ln V is 1.11 eV and dE/dP is −50.8 meV per GPa.", "The gap stays direct, so the least direct gap has nearly the same slope."]}, "run_times": {"this_property": ["r²SCAN relaxation in a fixed cell, 9 runs (24 atoms, 120 k-points): from 19 s (2 steps) to 2.0 min (5 steps) on 16 vCPUs (Intel Xeon), summing to 6.3 min.", "r²SCAN single point with band energies, 3 runs (24 atoms, 36 k-points, bands at 55 k-points): 15 to 16 s each on 16 vCPUs (Intel Xeon), summing to 47 s.", "Together these used 1.9 vCPU-hours."]}}